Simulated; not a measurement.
{"material": "amorphous Ge₂₂Sb₂₀Te₃₃Se₂₅", "family": "infrared chalcogenide glasses", "design": {"base": "Te", "second": "Se", "second_percent": 25, "third": "Sb", "third_percent": 20, "fourth": "Ge", "fourth_percent": 22}, "nominal_atomic_percent": {"Ge": 22.0, "Sb": 20.0, "Se": 25.0, "Te": 33.0}, "method": "One cell of this glass, which learned potentials quenched from the melt and DFT then relaxed. One cell's values scatter about the glass's. The melts were cooled under a load, which was chosen to bring six trial glasses near their measured densities. So fast a quench leaves more disorder than a real glass has, and the composition may really crystallise or unmix. VASP then calculated the cells in r²SCAN+rVV10 at one k-point, without spin. A cell counts as relaxed if no force is over 0.15 eV/Å. A learned potential proposes how the ions follow a strain or a field, and directions in which it slides are pinned. That can leave one cell's modulus a fifth too high. The moduli are Voigt's averages, an upper bound. Neighbours are counted within 0.4 Å of the sum of their covalent radii but not across four-membered rings, and their means are over the atoms. The mean bond length averages each kind of bond's median. The formation energy is from the elements' crystals and molecules, whose runs had their own cutoff and k-meshes, with no correction. The electrons' responses are plain r²SCAN's. The spectrum is of independent electrons on a finer mesh, with the empty bands raised by HSE06's shift. Tauc's line is fitted where α is 100,000 to 400,000 per cm. The index is at 1550 nm, from that spectrum alone. The index leaves out the defects' absorption, below the Tauc gap or under 0.25 eV in r²SCAN. A nearly gapless cell's index can be a fifth from the others'.", "check_against_measurements": {"summary": "Against measurements on chalcogenide films and glasses, this method's mean error, and its root-mean-square error in a change, were: density 3% low and 4% (32 cases, and 1 with no value); Young's modulus 14% low and 20% (32 cases); index 7% high and 11% (18 cases); dielectric constant κ 4% high and 24% (8 cases, and 2 with no value); Tauc gap 22% low and 29% (27 cases). Over amorphous materials of all sorts, they were 1% high and 2% for 50 bond lengths, and 1% high and 13% for 53 coordination numbers. Between like materials the Tauc gap did no better than predicting no change. There were too few cases to judge dielectric constant κ. No formation energy or thermal conductivity was compared.", "properties": {"density": {"bar": "met", "least_change_taken_as_resolved": "10%"}, "Young's modulus": {"bar": "missed, with an error in a change of 20%, against a bar of 13% and 44% for predicting no change", "least_change_taken_as_resolved": "22%"}, "refractive index": {"bar": "missed, with an error in a change of 11%, against a bar of 3.5% and 22% for predicting no change", "least_change_taken_as_resolved": "13%"}, "mean bond length": {"bar": "missed, with an error in a change of 2.7% among films, against a bar of 2% and 22% for predicting no change", "least_change_taken_as_resolved": "4%"}, "mean coordination number": {"bar": "missed, with an error in a change of 13% (15% among films), against a bar of 10% and 69% for predicting no change", "least_change_taken_as_resolved": "17%"}}, "failed": {"Tauc gap, between like materials": "an error in a change of 29%, against a bar of 9% and 24% for predicting no change"}}, "atoms_in_the_cell": {"Ge": 22, "Sb": 20, "Se": 25, "Te": 33}, "density_g_per_cm3": 5.407, "youngs_modulus_gpa": 25.215, "mean_coordination": 2.62, "mean_bond_length_angstrom": 2.679, "formation_energy_ev_per_atom": -0.054, "static_dielectric_constant": 28.038, "refractive_index": 4.015, "tauc_gap_ev": 0.823, "bulk_modulus_gpa": 18.815, "shear_modulus_gpa": 9.875, "electronic_dielectric_constant": 13.729, "hse06_gap_between_levels_at_gamma_ev": 0.925, "failures": [], "structure_from_the_learned_potential": {"cubic_cell_side_angstrom": 14.588, "positions_angstrom": {"Ge": [[12.287, 1.417, 13.338], [6.815, 6.137, 13.078], [0.065, 11.206, 5.738], [14.068, 14.112, 11.007], [13.181, 4.735, 0.306], [4.123, 9.259, 7.659], [10.244, 0.817, 1.435], [3.267, 6.008, 11.46], [11.487, 4.166, 3.397], [7.047, 11.099, 6.635], [9.286, 7.086, 9.648], [7.864, 13.63, 3.79], [5.837, 3.064, 11.27], [10.16, 5.247, 6.52], [3.115, 2.874, 8.329], [11.316, 3.582, 13.748], [3.118, 12.956, 13.639], [1.451, 0.326, 6.703], [13.582, 13.708, 5.487], [3.313, 12.137, 5.712], [14.37, 10.661, 12.966], [6.092, 7.42, 7.096]], "Sb": [[10.296, 11.902, 1.046], [3.868, 14.231, 10.173], [7.187, 10.973, 10.636], [8.113, 0.357, 11.575], [0.868, 7.141, 8.693], [13.318, 7.813, 4.078], [4.208, 1.899, 0.012], [4.173, 1.606, 4.482], [11.157, 11.413, 11.003], [11.704, 8.245, 13.747], [6.516, 6.373, 3.348], [0.795, 11.768, 1.929], [12.855, 2.522, 6.912], [7.388, 2.609, 3.199], [1.492, 7.496, 0.628], [9.988, 3.837, 11.431], [6.314, 9.24, 0.892], [0.553, 3.349, 1.604], [10.854, 10.891, 5.186], [3.769, 6.043, 14.164]], "Se": [[2.238, 0.114, 0.405], [11.465, 6.438, 8.825], [11.953, 6.115, 1.805], [2.219, 3.682, 14.144], [9.209, 4.802, 4.124], [5.45, 11.35, 8.715], [12.417, 12.316, 3.717], [12.848, 12.658, 12.792], [8.907, 13.964, 0.115], [12.503, 0.363, 0.926], [9.189, 6.654, 11.996], [1.499, 1.019, 9.074], [14.424, 1.631, 12.475], [5.474, 5.379, 10.592], [4.574, 7.902, 2.331], [6.076, 0.14, 2.671], [1.883, 11.278, 7.433], [6.947, 1.743, 9.636], [8.531, 13.008, 9.734], [9.767, 0.547, 3.771], [7.574, 13.513, 6.118], [13.25, 9.857, 0.479], [8.432, 11.465, 2.941], [4.963, 10.475, 5.268], [9.813, 3.137, 0.967]], "Te": [[9.253, 9.623, 9.025], [3.431, 2.053, 11.623], [11.723, 13.926, 7.436], [7.729, 5.577, 8.183], [2.25, 13.443, 3.703], [4.206, 14.329, 6.783], [4.507, 5.5, 6.106], [9.344, 10.18, 13.589], [1.875, 2.951, 5.877], [14.356, 6.35, 13.225], [2.777, 8.411, 10.404], [12.808, 9.08, 11.203], [12.942, 9.259, 6.587], [10.924, 0.944, 11.038], [1.215, 9.675, 3.745], [1.356, 5.719, 2.837], [10.109, 2.682, 7.423], [1.565, 4.598, 9.884], [5.508, 13.267, 12.646], [7.653, 8.258, 5.135], [1.823, 12.579, 11.36], [12.528, 4.713, 10.419], [8.157, 7.084, 1.073], [6.401, 2.789, 5.847], [5.318, 8.572, 12.903], [2.985, 10.759, 0.395], [13.107, 1.509, 4.29], [4.783, 3.718, 2.319], [7.307, 3.013, 13.382], [12.964, 5.186, 5.629], [13.058, 11.98, 8.881], [2.224, 7.287, 6.247], [10.837, 8.867, 3.242]]}}, "structure_relaxed_by_dft": {"cubic_cell_side_angstrom": 14.64, "positions_angstrom": {"Ge": [[12.431, 1.263, 13.365], [6.683, 6.013, 13.041], [0.092, 11.05, 5.715], [14.477, 14.19, 10.978], [13.191, 4.84, 0.285], [3.651, 9.51, 8.1], [10.383, 0.69, 1.461], [3.485, 6.605, 11.246], [11.355, 4.074, 3.356], [6.812, 11.14, 6.708], [9.192, 6.885, 9.61], [7.849, 13.58, 3.752], [6.17, 2.934, 11.266], [10.253, 5.53, 6.415], [3.588, 3.652, 8.113], [11.481, 3.465, 13.764], [3.412, 13.073, 13.886], [1.555, 0.536, 6.999], [13.751, 13.681, 5.498], [3.304, 12.323, 5.676], [14.451, 10.299, 13.003], [6.06, 7.573, 7.635]], "Sb": [[10.173, 11.833, 1.169], [3.935, 14.558, 10.236], [7.193, 10.89, 10.609], [8.183, 0.049, 11.401], [0.556, 7.207, 8.922], [13.139, 7.69, 3.882], [5.43, 1.052, 0.294], [4.131, 1.744, 4.394], [11.334, 11.87, 11.164], [11.582, 8.321, 13.804], [6.126, 6.672, 3.276], [0.747, 11.667, 2.052], [12.804, 2.08, 7.138], [7.589, 2.845, 3.327], [1.547, 7.605, 0.424], [10.076, 3.802, 11.45], [6.337, 9.456, 0.551], [0.608, 3.534, 1.471], [10.992, 10.771, 5.384], [3.547, 5.883, 13.94]], "Se": [[2.868, 0.299, 0.58], [11.432, 6.455, 8.747], [11.766, 6.075, 1.752], [1.945, 3.806, 13.924], [8.993, 5.01, 3.917], [5.236, 11.44, 8.92], [12.579, 12.106, 3.815], [13.348, 12.598, 12.761], [8.956, 13.984, 0.15], [12.62, 0.182, 0.876], [9.258, 6.402, 11.969], [1.836, 1.242, 9.37], [14.6, 1.522, 12.559], [5.653, 5.26, 10.778], [4.499, 8.393, 2.178], [5.795, 14.371, 2.821], [1.962, 11.407, 7.508], [7.099, 1.55, 9.538], [8.549, 12.84, 9.477], [9.904, 0.273, 3.757], [7.626, 13.5, 6.088], [13.102, 9.908, 0.512], [8.272, 11.353, 2.954], [4.917, 10.693, 5.126], [9.972, 3.012, 0.973]], "Te": [[9.112, 9.416, 9.011], [3.947, 1.989, 12.22], [11.44, 14.136, 7.363], [7.684, 5.392, 8.078], [1.758, 13.625, 3.913], [4.239, 14.532, 6.75], [4.264, 5.853, 6.455], [9.238, 10.265, 13.653], [1.924, 3.099, 6.019], [14.265, 6.508, 13.22], [2.005, 9.14, 10.351], [12.573, 9.195, 11.211], [13.027, 9.092, 6.589], [11.115, 0.578, 11.135], [1.471, 9.65, 3.842], [1.358, 5.908, 2.692], [10.141, 2.938, 7.205], [1.797, 4.802, 9.879], [5.897, 13.001, 13.207], [7.247, 8.367, 5.345], [2.154, 12.771, 11.58], [12.593, 4.768, 10.33], [7.99, 7.275, 1.233], [6.295, 2.909, 5.823], [5.574, 8.466, 12.568], [3.008, 10.884, 0.491], [13.263, 1.515, 4.401], [5.14, 3.625, 1.958], [7.752, 2.758, 13.294], [12.922, 5.294, 5.384], [12.811, 12.129, 8.736], [1.876, 7.329, 6.425], [10.502, 8.683, 3.572]]}}, "run_times": ["melt and quench on a learned NEP in LAMMPS, and an anneal on PET-MAD-S 1.6, 6 runs (100 atoms): 1,140 to 1,193 s each on 4 vCPUs (AMD EPYC).", "r²SCAN+rVV10 relaxation in VASP, 6 runs (100 atoms): 392 to 7,864 s each on 16 vCPUs (AMD EPYC, Intel Xeon).", "r²SCAN response to a field in VASP, 2 runs (100 atoms): 3,398 to 4,295 s each on 16 vCPUs (AMD EPYC, Intel Xeon).", "r²SCAN+rVV10 force constants in VASP, 2 runs (100 atoms): 612 to 629 s each on 16 vCPUs (AMD EPYC).", "r²SCAN+rVV10 elastic constants in VASP, 6 runs (100 atoms): 1,032 to 2,612 s each on 16 vCPUs (AMD EPYC).", "HSE06 levels in VASP, 4 runs (100 atoms): 156 to 220 s each on 16 vCPUs (AMD EPYC, Intel Xeon).", "r²SCAN optical spectrum in VASP, 4 runs (100 atoms): 318 to 573 s each on 16 vCPUs (AMD EPYC, Intel Xeon).", "r²SCAN response to a field in VASP, with no result, 2 runs: 8,304 to 9,711 s each on 16 vCPUs (AMD EPYC)."]}